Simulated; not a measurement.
{"formula": "RbBiClF3", "space_group": "C2/m", "property": "Bader charges", "method": {"name": "r²SCAN, with Bader's analysis of the density", "program": "our DFT code", "known_error": "In our tests on over 100 crystals, our DFT code's and VASP's mean charges of an element differed by 0.01 e in the median, and by about 0.3 e at most, in perchlorates, where our DFT code's match a calculation with all the electrons."}, "notes": ["A Bader charge is not an oxidation state: in a salt it's usually smaller, and in an alloy it also counts how the atoms share the space.", "Our own script averages the atoms' charges, and gives any maximum of the density on a bond between two like atoms of a non-metal or metalloid to those atoms.", "The values leave out spin–orbit coupling.", "The remaining notes are on the crystal's structure and ground state.", "Without spin–orbit coupling, the gap in r²SCAN of a compound of Pb, Bi or Po can be far wider than the real one, as it is in PbTe and Bi₂Te₃.", "With spin–orbit coupling a gap in r²SCAN is usually too narrow, so it needn't be nearer the real one than the gap without."], "structure": {"cell": {"a": 14.648, "b": 4.313, "c": 9.204, "beta": 103.71}, "sites": [["Rb", "4i", 0.1153, 0, 0.4069], ["Bi", "4i", 0.3541, 0, 0.1923], ["Cl", "4i", 0.1534, 0, 0.0673], ["F", "4i", 0.1303, 0, 0.7266], ["F", "4i", 0.3083, 0, 0.393], ["F", "4i", 0.4957, 0, 0.3178]], "relaxed_in": "r²SCAN", "starting_structure": "a calculated one from the Alexandria database"}, "values": {"mean_charges_e": {"Rb": 0.92, "Bi": 2.13, "Cl": -0.74, "F": -0.77}, "mean_basin_volumes_Å3": {"Rb": 26.7, "Bi": 19.8, "Cl": 35.8, "F": 16.5}}, "ground_state": {"method": "r²SCAN", "program": "our DFT code", "energy_above_hull_meV_per_atom": 37, "magnetic_order": "none"}, "notes_on_the_results": {"notes": ["The basins leave out 7% of the cell, where the density is under 0.001 electrons per bohr³.", "The remaining notes are on the crystal's structure and ground state.", "The crystal's relaxation began in space group P-1 with 12 atoms in the primitive cell, and ended within 0.03 Å of the higher symmetry of space group C2/m."]}, "run_times": {"this_property": ["Our DFT code, r²SCAN single point with Bader charges (12 atoms, 162 k-points): 12 s on 16 vCPUs (Intel Xeon)."]}}